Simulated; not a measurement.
{"formula": "CsMnPuCl6", "space_group": "P312", "property": "magnetic ground state among collinear orders", "method": {"name": "r²SCAN+U (U = 1.7 eV on Mn and 1 eV on Pu)", "program": "our DFT code", "known_error": "On oxides and halides with a U in our tests, it told rightly whether a magnet has a net moment or is an antiferromagnet in 158 of 184, missed measured ordered moments by 0.3 μB on average, and gave an order to 10 of 11 that really have none."}, "notes": ["The moments are spins alone, and a site's is that within a sphere whose radius is about 0.4 of its atom's shortest bond.", "The values with spin–orbit coupling rest on a further run, with no atom moved and the spins started along c. All the others leave it out. A small change in an actinide's spin doesn't show that the coupling matters little.", "The moments on plutonium are the spins alone, without the orbital moment, which opposes the spin and is usually as large or larger. The real moments on plutonium, and their order, may be quite different, or they may vanish. With five 5f electrons plutonium's real moment is about 1 μB at most, and with six it is zero, so a larger spin here doesn't mean a larger real moment.", "In our tests on five chlorides and bromides, the gap in r²SCAN with a U was up to 1.5 eV too narrow.", "With spin–orbit coupling a gap in r²SCAN+U is usually too narrow, so it needn't be nearer the real one than the gap without."], "caution": "Some of these results are doubtful; see the notes after them.", "structure": {"cell": {"a": 6.921, "c": 7.717}, "sites": [["Cs", "1a", 0, 0, 0], ["Mn", "1d", "1/3", "2/3", 0.5], ["Pu", "1f", "2/3", "1/3", 0.5], ["Cl", "6l", 0.0193, 0.3817, 0.6938]], "relaxed_in": "r²SCAN+U (U = 1.7 eV on Mn and 1 eV on Pu)", "starting_structure": "a calculated one from the Alexandria database"}, "values": {"magnetic_order": "ferrimagnetic", "kind_of_order_is_decided_in_this_method": true, "net_moment_μB_per_formula_unit": 0.0, "site_moments_μB": {"Mn": 4.51, "Pu": -4.71, "Cl": 0.04}, "with_spin_orbit": {"sizes_of_spin_moments_μB": {"Mn": 4.51, "Pu": 4.55}, "net_spin_moment_μB_per_formula_unit": 0.14}, "without_it_on_the_same_k_points": {"sizes_of_spin_moments_μB": {"Mn": 4.51, "Pu": 4.71}, "net_spin_moment_μB_per_formula_unit": 0.0}, "list_of_orders": [{"order": "spins opposed in all of the Mn–Pu pairs at 4.00 Å and all of the Mn–Mn pairs at 7.71 Å", "energy_meV_per_magnetic_atom": -3.8}, {"order": "the ground state's order (spins opposed in all of the Mn–Pu pairs at 4.00 Å and none of the Mn–Mn pairs at 7.71 Å)", "energy_meV_per_magnetic_atom": -3.8}, {"order": "spins opposed in 2/3 of the Mn–Pu pairs at 4.00 Å and all of the Mn–Mn pairs at 7.71 Å", "energy_meV_per_magnetic_atom": -2.6}, {"order": "parallel spins", "energy_meV_per_magnetic_atom": 0}]}, "ground_state": {"method": "r²SCAN+U", "program": "our DFT code", "energy_above_hull_meV_per_atom": 31}, "repeats": [{"of": "relaxation and ground state", "report": ["VASP relaxed CsMnPuCl₆ again in r²SCAN+U, from our DFT code's structure and magnetic order, with VASP's own PAW files. Our DFT code's values are in brackets.", "It has space group P312, with a = 6.910 Å (6.921 Å), c = 7.733 Å (7.717 Å), and no atom shifted by more than 0.006 Å within the cell.", "Formation energy: −2.146 eV per atom (−2.154).", "Volume: 35.53 Å³ per atom (35.57).", "Gap: 1.97 eV (2.00).", "Largest site moment: 4.71 μB (4.71).", "VASP's U acts within its atomic spheres, on other orbitals than our DFT code's, so the codes differ more than they would without a U. VASP's fitted energies for Mn, Pu and Cl were matched to our DFT code's results, so the formation energies agree partly by construction.", "In VASP, a first run didn't end in the state that it was started in. A second, with more careful steps, did and lay lower, so the first was set aside.", "In the repeat of the ground state's state, each element's largest moment in μB is Mn 4.52 (4.51) and Pu 4.71 (4.71).", "The repeat ended in the magnetic order that it was started in.", "VASP can't search for the lowest filling of the d and f orbitals, so it was started from the one that our DFT code found, and kept that. Started from free atoms instead, it finds the same filling."], "run_times": {"this_calculation": ["The learned potential PET-OMat, finite-difference Hessian to precondition DFT's relaxation (9 atoms): 7 s on 4 vCPUs (AMD EPYC).", "VASP, r²SCAN+U relaxation, 2 runs (9 atoms, 144 k-points, spin-polarised, 3 steps): 32 to 57 min each on 16 vCPUs (AMD EPYC).", "VASP, r²SCAN+U single point (9 atoms, 144 k-points, spin-polarised): 42 min on 16 vCPUs (AMD EPYC).", "VASP, r²SCAN+U single point with band energies (9 atoms, 144 k-points, bands at 107 k-points, spin-polarised): 30 min on 16 vCPUs (AMD EPYC).", "Together these used 43 vCPU-hours."]}}], "notes_on_the_results": {"notes": ["By their coarse meshes of k-points, the list's energies can be several meV off.", "Spins are opposed in all of the Mn–Pu pairs at 4.00 Å.", "This is the lowest state found from 12 collinear starts. The list's distances and energies, per Mn or Pu atom, are from rougher runs with fewer k-points, on the structure relaxed from parallel spins. With the two compared states relaxed and with the full k-points, this state lies 3.9 meV per Mn or Pu atom below parallel spins. The list leaves out further states, from −2.6 up.", "An order of the f orbitals shifts atoms by up to 0.03 Å, which is averaged out in the structure that is given.", "The electrons with a U may settle in several states, and this is the lowest that a search found in this cell. The orbitals with a U have less symmetry than the starting structure, and the atoms were free to follow. A run that starts from free atoms' orbitals, with high parallel spins, ends instead in a metal. That lies 56 meV per atom above the lowest state that a search of the orbitals finds, with both on a starting guess that a learned potential had relaxed and DFT hadn't."]}}